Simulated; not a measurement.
{"formula": "Ni3Pd12Zn", "space_group": "P4/mmm", "property": "plasma frequency and Fermi velocity", "method": {"name": "r²SCAN", "program": "The DFT code and BoltzTraP2 26.3.1", "known_error": "In our tests on 28 metals, its plasma frequencies missed the measured ones by 13% in the median and were mostly too high, most of all in the magnets Fe and FeSn, at 1.7 and 2.6 times the measured."}, "notes": ["BoltzTraP2 interpolated the bands from 11025 irreducible k-points. The sums over the Fermi surface are at 300 K, without spin–orbit coupling. The plasma frequency is Drude's, unscreened. All electrons are taken to have one mean free path λ, which isn't calculated. Correlations that make electrons heavier are left out.", "These are the figures of the magnetic order that is given, and can change much with that order.", "The remaining notes are on the crystal's structure and ground state.", "r²SCAN can give a metal moments that are too large, or that the real one lacks, and can choose the wrong order."], "caution": "The crystal's structure or ground state is in some doubt; see the notes after the results.", "values": {"plasma_frequency_eV": 5.2, "rms_fermi_velocity_1e5_m_per_s": 3.55, "resistivity_times_mean_free_path_1e-16_ohm_m2": 8.7, "lowest_plasma_frequency_eV": 4.91, "highest_plasma_frequency_eV": 5.34, "resistivity_times_mean_free_path_along_best_axis_1e-16_ohm_m2": 7.99, "resistivity_times_mean_free_path_along_worst_axis_1e-16_ohm_m2": 10.5, "spin_polarisation_of_current_percent": 44}, "structure": {"cell": {"a": 3.836, "c": 15.38}, "sites": [["Ni", "1a", 0, 0, 0], ["Ni", "2g", 0, 0, 0.2474], ["Pd", "1c", 0.5, 0.5, 0], ["Pd", "1d", 0.5, 0.5, 0.5], ["Pd", "2h", 0.5, 0.5, 0.2481], ["Pd", "4i", 0, 0.5, 0.1244], ["Pd", "4i", 0, 0.5, 0.3721], ["Zn", "1b", 0, 0, 0.5]], "relaxed_in": "r²SCAN", "starting_structure": "a calculated one from the Alexandria database"}, "ground_state": {"method": "r²SCAN", "program": "dft", "energy_above_hull_meV_per_atom": 49, "magnetic_order": "ferromagnetic", "kind_of_order_is_decided_in_this_method": false}, "notes_on_the_results": {"notes": ["The plasma frequency is 5.34 eV in the ab plane and 4.91 along c, with a root mean square of 5.20.", "The resistivity times λ is 7.99 × 10⁻¹⁶ Ω m² in the ab plane and 10.5 along c, with a harmonic mean of 8.70.", "The mean plasma frequency is 4.42 eV for the majority spin and 2.74 eV for the minority spin, which add in squares. In these sums the two spins have 0.27 and 0.89 states per eV and atom, with root-mean-square velocities of 6.27 and 2.14 × 10⁵ m/s. With one relaxation time, the current's spin polarisation is 44%, in favour of the majority spin.", "The remaining notes are on the crystal's structure and ground state.", "The magnetic order is undecided, since the lowest states are too close to rank with confidence."]}, "run_times": {"this_property": ["r²SCAN single point with band energies, 82 runs (16 atoms, 864 k-points, spin-polarised): from 58 s (bands at 160 k-points) to 2.8 min (bands at 263 k-points) on 16 vCPUs, summing to 2.4 h.", "BoltzTraP2, band interpolation and Boltzmann transport, 5 runs (16 atoms, 33 bands): from 21 s (45 irreducible k-points) to 45 s (255 irreducible k-points) on 4 vCPUs (Intel Xeon), summing to 2.9 min.", "BoltzTraP2, band interpolation and Boltzmann transport, 2 runs (16 atoms, 33 bands): 1.9 min (4,075 irreducible k-points) and 12 min (11,025 irreducible k-points) on 32 vCPUs.", "Together these used 46 vCPU-hours."]}}